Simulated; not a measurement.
{"formula": "Na3Yb2CrO6", "space_group": "C2/m", "property": "refractive index and optical absorption", "method": {"name": "r²SCAN+U by independent particles, moved to HSE06's gap, without excitons, local fields, phonons or spin–orbit coupling", "program": "dft", "known_error": "We have no test on compounds of ytterbium, and in our tests on 54 other crystals with direct gaps over 1.2 eV, it missed the refractive index measured below the gap by 3% on average."}, "notes": ["Spin–orbit coupling, which is left out, splits a partly filled f shell, and may change the gap and this spectrum markedly.", "The onsets share the error of HSE06's gap. In our tests on 44 magnetic insulators of 3d metals, HSE06 missed the measured gap, mostly an edge of absorption, by 0.7 eV on average, and was usually too wide.", "The remaining notes are on the crystal's structure and ground state.", "r²SCAN binds trivalent Yb too weakly, by about 0.6 eV for each Yb atom beyond its usual error, and divalent YbCl₂ by 0.4, in our tests against measurement. It also puts Yb's filled 4f levels too high, which narrows the gap of a compound of divalent Yb or closes it.", "Beside the open 4f shell of trivalent Ce, Eu or Yb, the gap in r²SCAN+U usually opens at the 4f levels, and was 4 to 8 times too narrow in our tests on five oxides.", "r²SCAN+U can choose the wrong magnetic order, or give one to a crystal that really has none."], "caution": "Some of these results are doubtful; see the notes after them.", "values": {"refractive_index_at_long_wavelengths": 1.77, "electronic_permittivity": 3.14, "refractive_index_at_589_nm": 1.79, "refractive_index_at_589_nm_by_polarisation": {"perpendicular to the ab plane": 1.72, "along a": 1.83, "along b": 1.83}, "birefringence_at_long_wavelengths": 0.099, "birefringence_at_589_nm": 0.105, "abbe_number": 55, "onset_of_direct_absorption_at_1_per_μm_eV": 4.5, "onset_above_band_gap_eV": 0.04, "onset_of_direct_absorption_at_10_per_μm_eV": 6.21, "direct_absorption_at_589_nm_per_μm": 0, "efficiency_of_an_ideal_solar_cell_0.5_μm_thick_by_direct_absorption_percent": 0.0}, "structure": {"cell": {"a": 5.58, "b": 9.673, "c": 5.725, "beta": 108.75}, "sites": [["Na", "2a", 0, 0, 0], ["Na", "4g", 0, 0.3414, 0], ["Yb", "4h", 0, 0.167, 0.5], ["Cr", "2d", 0, 0.5, 0.5], ["O", "4i", 0.2559, 0, 0.7041], ["O", "8j", 0.2241, 0.3444, 0.7076]], "relaxed_in": "r²SCAN+U (U = 1 eV on Cr)", "starting_structure": "a calculated one from the Open Quantum Materials Database"}, "ground_state": {"method": "r²SCAN+U", "program": "dft", "energy_above_hull_meV_per_atom": 42, "magnetic_order": "antiferromagnetic", "kind_of_order_is_decided_in_this_method": false}, "notes_on_the_results": {"notes": ["The shift to HSE06's gap, of 3.68 eV, is probably set by d or f levels. It would then be false for the other transitions, and this spectrum far from the real one.", "Every transition is moved up by 3.68 eV, which makes the least direct gap 4.49 eV, as in HSE06. The band gap in HSE06 is 4.45 eV, and without phonons nothing is absorbed between the two.", "The transition across r²SCAN+U's least direct gap is forbidden or nearly so: its Kane energy 2|p|²/m is under 0.01 eV. No transition at that point up to 3.0 eV higher has a mean Kane energy of 1 eV.", "Some polarisation reaches 1 per μm at 4.49 eV, and at 4.58 eV all of them do, a spread of 0.09 eV. The first polarisation lies along a and the last at 8° from c, 80° apart.", "Up to 11 eV, the mean ε₂, smoothed by 0.1 eV, has 7 peaks, of which the lowest in energy and the most prominent are 0.38 at 4.9 eV, 2.9 at 8.5 eV, 3.8 at 9.7 eV and 4.6 at 10.6 eV.", "The shift exceeds the gap that it corrects, so the strength of the absorption near the edge is uncertain. Where that absorption is strong, the index is uncertain too, even at long wavelengths. In a magnet one shift for all transitions is crude, and those within an ion's own shell, which colour many such crystals, are missing. r²SCAN+U misplaces the f levels of Yb, so the transitions from or to them are unreliable.", "The remaining notes are on the crystal's structure and ground state.", "The magnetic order is undecided, since the lowest states are too close to rank with confidence.", "A further run with spin–orbit coupling ended with markedly other moments than the ground state's, which may or may not be the coupling's doing."]}, "run_times": {"this_property": ["HSE06 single point with band energies (24 atoms, 30 k-points, bands at 5 k-points, spin-polarised): 12 min on 16 vCPUs (Intel Xeon).", "r²SCAN+U single point with independent-particle optics, 2 runs (24 atoms, 147 k-points, spin-polarised): 2.0 min (1 k-point for the optics, 61 empty bands) and 57 min (96 empty bands, k·p interpolation between the k-points) on 16 vCPUs (AMD EPYC).", "Together these used 19 vCPU-hours."]}}